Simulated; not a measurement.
{"formula": "SrCu4SbP2", "space_group": "P4/mmm", "property": "electric field gradients and quadrupole couplings", "method": {"name": "r²SCAN", "program": "dft", "known_error": "In our tests on 74 crystals, 83 quadrupole couplings of various elements lay typically 10% from the measured ones, and within 25% four times in five, though small ones can be far off."}, "notes": ["The gradients are for atoms at rest. Vzz is the tensor's principal value of largest size. A coupling is the size of eQVzz/h, for the isotope's tabulated quadrupole moment Q (Stone, IAEA, INDC(NDS)-0833, 2021).", "Spin–orbit coupling is left out, which can move the gradients at and beside Sb. In our tests it moved some heavy elements' by next to nothing, and Bi's in Bi₂Se₃ by over half."], "caution": "Some of these results are doubtful; see the notes after them.", "values": {"sites": {"Sr": {"Vzz_1e21_V_per_m2": -0.25, "asymmetry": 0.0, "isotope": "87Sr", "quadrupole_coupling_size_MHz": 1.87, "highest_NQR_line_MHz": 0.311}, "Cu": {"Vzz_1e21_V_per_m2": -3.44, "asymmetry": 0.04, "Vzz_axis": "at right angles to c", "isotope": "63Cu", "quadrupole_coupling_size_MHz": 18.3, "highest_NQR_line_MHz": 9.16}, "Sb": {"Vzz_1e21_V_per_m2": -7.44, "asymmetry": 0.0, "isotope": "121Sb", "quadrupole_coupling_size_MHz": 97.7, "highest_NQR_line_MHz": 29.3}, "P": {"Vzz_1e21_V_per_m2": 3.72, "asymmetry": 0.0}}}, "structure": {"cell": {"a": 3.951, "c": 9.122}, "sites": [["Sr", "1a", 0, 0, 0], ["Cu", "4i", 0, 0.5, 0.3014], ["Sb", "1b", 0, 0, 0.5], ["P", "2h", 0.5, 0.5, 0.1751]], "relaxed_in": "r²SCAN", "starting_structure": "a calculated one from the Alexandria database"}, "ground_state": {"method": "r²SCAN", "program": "dft", "energy_above_hull_meV_per_atom": 33, "magnetic_order": "none"}, "notes_on_the_results": {"notes": ["Among the atoms of Cu, Vzz lies along 2 different directions.", "By Löwdin's projections, Cu's d orbitals hold 9.72 electrons, and dxy + dx²−y² − (dxz + dyz)/2 − dz² is +0.04, with z along the axis of Vzz. These counts move charge from anions to cations, so they compare only between sites with like neighbours, and to about 0.03 electron. A positive imbalance makes Vzz more positive, but uneven p orbitals, which aren't counted, often outweigh it.", "At Sr, Sb and P, a coarser mesh of k-points may change the gradient by up to a quarter, or by 0.04 × 10²¹ V/m² where it is small."]}, "run_times": {"this_property": ["r²SCAN single point with electric field gradients (8 atoms, 2,700 k-points): 17 s on 16 vCPUs (AMD EPYC).", "r²SCAN single point with electric field gradients (8 atoms, 1,280 k-points): 23 s on 4 vCPUs (AMD EPYC).", "r²SCAN single point (8 atoms, 600 k-points): 16 s on 4 vCPUs (AMD EPYC).", "Together these used 7.1 vCPU-minutes."]}}